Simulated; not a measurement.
{"material": "amorphous SiO₂/largely crystalline HfO₂ with an oxide layer of Pm, at 10.9×10¹⁴ cations/cm²", "family": "thinner and thicker dipole layers between amorphous silica and largely crystalline hafnia", "design": {"dopant": "Pm", "codopant": null, "share": 50, "cations": 12}, "added_cations_1e14_per_cm2": {"Pm": 10.88}, "method": "Learned potentials made this structure. NEP89 quenched the two films, and PET-MAD relaxed them, and then, with every mass set to 25 u, melted the middle of the stack at 5000 K, held it at 3200 K for 4.5 ps, cooled it to 1400 K in 9 ps and then to 100 K, and relaxed it. r²SCAN in our DFT code at 500 eV (PAW, Γ point, dipole correction) then relaxed it for up to 12 steps, towards 0.12 eV/Å. Atoms tagged 0 stayed where the potentials put them, and those tagged 2 moved as one body. The undoped stacks' and crystalline oxides' values were calculated beforehand in our DFT code, with the same PAW files. A threshold shift is the vacuum step of a blank, which is the same stack with a layer of HfO₂, less this stack's. The learned potential is poor for open 4f shells, so it melted La in place of Pm, and only the DFT relaxation tells the two apart. There Pm is trivalent, with its 4f electrons held in the core, so their levels are left out of the gap. The blank's layer has as many cations as this one. What HSE06 adds to the blank is taken from a blank with eight. No cell was tested for whether bonds still join the silica to the hafnia.", "check_against_measurements": "At this dose the method failed its check. With La, Al and Y, mean shifts from the blank were 0.37 V off, where predicting no shift gives 0.29, though the three came out in the measured order. From the stack with no layer, which wasn't the check's zero, they were 0.20 V off. The measured values were interpolated or scaled from other doses, and the other elements and quantities are unchecked at this one. No measured shift was compared for Pm.", "limits": "There is no silicon channel, gate metal or fixed charge, and the layer was put at the interface by hand. The potentials have no explicit long-range electrostatics. PET-MAD's energies favour large dipoles more than r²SCAN's do, so it probably exaggerates differences between layers. The slab's free faces can set its gap. The melt's height is fixed by an assumed volume for each oxide, which the added thickness mostly repeats.", "note": "This is one small glass. Its step scatters from glass to glass by 0.6 to 1.2 V, depending on the layer, so only the mean of many is a prediction. A state's shares are as our DFT code divides it among the atoms, and another division would give other shares.", "caution": "Some of these results are doubtful; see the notes after them.", "zero_of_the_shifts": "The blank only adds HfO₂ to HfO₂, which should shift nothing, yet its vacuum step lies 0.41 ± 0.05 V from that of the stack with no layer, for an unknown cause. So the zero of these shifts is unsure by about that much, and those from the blank were mostly more negative than the measured ones.", "threshold_shift_of_all_cells_V": {"mean": -0.833, "standard_error": 0.078, "cells": 128, "mean_from_the_stack_with_no_layer": -0.423}, "r2SCAN": {"vacuum_step_hafnia_less_silica_eV": 0.854, "slab_gap_eV": 3.142, "highest_filled_state_shares": {"Si": 0.0, "O": 0.96, "Hf": 0.04, "Pm": 0.0}, "lowest_empty_state_shares": {"Si": 0.27, "O": 0.65, "Hf": 0.0, "Pm": 0.09}, "threshold_shift_V": -2.697, "largest_force_left_eV_per_angstrom": 0.667, "dopants": {"Pm": {"effective_coordination_number": 5.41, "oxygen_bond_angstrom": 2.365, "share_of_its_oxygens_on_Si": 0.59, "share_of_its_oxygens_on_Hf": 0.49}}, "Si_O_Si_bridges": 36, "oxygens_on_one_Si": 24, "O_O_bonds": 0}, "structure_from_the_learned_potentials": {"cell_angstrom": [10.5, 10.5, 31.0], "elements": "Si O O O O Si O Si O O O O O O O O Si O O O O Si Si O Si Si Si Si O O O O O O O O O Si O O O Si Si O O O Si O Si Si Si Si O O Si O O O O O O O Si Si O O Si Si O Si O O Hf O O O Hf O O Hf O Hf Hf Hf O O O Hf Hf Hf O O O O O O O O O O O Hf O Hf Hf O O O Hf Hf O Hf O Hf O O O O O Hf Hf O O O O O Hf O O O O Hf Hf O Hf O O O O O O O Hf Hf Pm Pm O O Pm O O O O Pm O O O O O Pm Pm Pm O Pm O O Pm O O O Pm Pm O Pm", "tags": "111110011001101000000000011101110111111111001001100110110110101100000001212111111121211212121212122122221121111111212222212221112212211122221222111111111111111111111111111111", "positions_angstrom": [[2.515, 9.676, 11.052], [9.802, 1.65, 11.998], [3.571, 0.04, 17.357], [2.502, 8.012, 11.014], [3.984, 10.309, 10.497], [8.188, 0.898, 6.852], [1.486, 5.811, 5.204], [0.996, 4.413, 12.714], [7.746, 7.514, 11.732], [5.612, 6.841, 7.2], [10.018, 4.666, 8.463], [2.041, 1.865, 11.179], [7.817, 4.274, 16.059], [2.063, 1.444, 7.824], [8.79, 9.387, 10.379], [3.98, 1.221, 5.875], [5.26, 0.381, 6.446], [0.76, 6.857, 7.519], [5.217, 0.581, 8.046], [10.128, 4.132, 5.956], [8.543, 2.496, 7.179], [6.962, 6.324, 7.999], [1.515, 7.2, 6.113], [6.756, 0.891, 6.04], [4.861, 9.972, 9.154], [1.346, 6.878, 11.032], [0.498, 2.224, 11.071], [8.347, 8.936, 16.948], [9.312, 0.175, 5.878], [0.423, 3.857, 11.305], [2.204, 3.604, 13.44], [1.549, 5.945, 12.376], [3.102, 7.544, 6.326], [7.712, 3.916, 11.17], [6.844, 1.218, 12.328], [2.245, 10.018, 12.588], [6.298, 9.523, 9.782], [5.339, 2.044, 15.015], [1.478, 10.136, 9.904], [10.488, 1.734, 9.498], [6.512, 5.464, 9.28], [6.727, 6.609, 12.649], [1.259, 4.335, 5.917], [4.125, 8.691, 8.461], [1.526, 5.89, 9.769], [7.865, 5.227, 7.133], [2.407, 1.551, 6.193], [9.329, 9.208, 13.045], [9.008, 3.504, 16.829], [0.943, 5.465, 8.34], [9.067, 4.085, 7.212], [7.752, 9.14, 9.163], [5.752, 5.705, 11.707], [0.387, 9.993, 7.743], [9.112, 8.397, 11.686], [8.679, 7.359, 17.293], [1.448, 0.438, 5.497], [4.598, 0.858, 14.143], [5.295, 3.322, 10.528], [7.754, 7.709, 8.432], [7.571, 5.644, 13.625], [8.077, 10.421, 8.198], [6.307, 4.567, 10.651], [3.142, 1.543, 17.046], [0.643, 8.482, 5.56], [5.111, 9.277, 6.121], [0.287, 9.986, 6.12], [4.492, 8.036, 7.004], [2.027, 2.975, 5.46], [0.948, 0.635, 8.744], [1.867, 4.512, 7.42], [5.414, 3.385, 14.085], [8.516, 9.746, 24.258], [6.12, 2.732, 21.898], [4.635, 9.739, 25.744], [8.769, 2.699, 22.085], [10.172, 1.014, 21.683], [7.062, 8.88, 15.952], [0.866, 7.336, 20.554], [2.442, 6.21, 20.315], [6.175, 4.127, 19.795], [4.909, 8.076, 21.616], [0.681, 0.984, 25.355], [2.167, 9.831, 20.311], [7.401, 0.997, 23.975], [3.462, 6.261, 22.081], [3.478, 8.163, 20.107], [5.932, 0.992, 25.368], [7.525, 2.705, 20.277], [3.273, 6.23, 24.264], [0.761, 9.753, 21.728], [1.826, 9.732, 25.782], [5.971, 6.272, 21.541], [4.635, 6.233, 25.746], [0.83, 2.68, 21.911], [1.827, 6.229, 25.783], [3.52, 9.71, 22.141], [7.08, 6.245, 25.796], [1.83, 2.73, 25.782], [1.212, 9.297, 18.566], [4.685, 4.489, 23.78], [0.683, 7.982, 25.359], [4.681, 0.987, 23.783], [0.682, 4.482, 25.358], [2.298, 2.746, 20.416], [3.461, 0.936, 20.264], [4.638, 2.741, 25.737], [1.147, 4.616, 20.398], [7.466, 9.822, 20.329], [9.932, 8.076, 21.68], [4.481, 6.986, 15.992], [4.946, 0.982, 21.656], [4.449, 2.381, 16.373], [10.05, 4.369, 21.65], [9.928, 0.996, 23.771], [3.557, 2.782, 22.064], [9.932, 7.99, 23.775], [4.685, 7.981, 23.786], [9.885, 9.745, 25.729], [5.932, 4.492, 25.37], [8.518, 6.245, 24.264], [8.817, 4.346, 20.139], [7.403, 7.993, 23.978], [7.081, 2.743, 25.79], [7.078, 9.743, 25.788], [8.722, 8.188, 20.143], [5.036, 4.441, 21.575], [6.042, 8.406, 19.762], [2.154, 0.982, 23.967], [9.886, 6.24, 25.737], [6.287, 1.014, 20.031], [8.516, 2.746, 24.26], [3.271, 9.733, 24.265], [8.729, 9.818, 22.129], [1.07, 3.58, 15.487], [3.64, 4.445, 20.045], [9.93, 4.494, 23.774], [2.159, 7.98, 23.974], [7.403, 4.499, 23.98], [2.155, 4.481, 23.969], [8.875, 0.962, 20.133], [9.889, 2.742, 25.731], [5.934, 7.989, 25.373], [3.271, 2.733, 24.26], [0.752, 9.99, 14.368], [7.984, 3.291, 13.786], [1.595, 8.076, 15.234], [10.398, 4.368, 13.917], [7.453, 6.243, 19.627], [1.86, 1.666, 15.958], [2.705, 6.454, 18.31], [9.704, 2.389, 15.777], [2.424, 4.963, 15.862], [0.696, 7.392, 17.349], [10.366, 4.468, 16.942], [6.075, 9.744, 21.908], [8.061, 9.901, 18.206], [10.373, 7.512, 11.172], [6.858, 1.503, 15.196], [4.042, 2.242, 12.222], [4.529, 8.413, 17.897], [6.859, 6.438, 15.79], [5.888, 6.238, 17.934], [10.084, 0.782, 18.042], [0.972, 1.14, 19.954], [9.738, 9.524, 16.271], [4.157, 4.681, 17.661], [5.826, 7.602, 13.564], [9.129, 6.215, 22.118], [8.54, 2.686, 18.139], [7.888, 1.691, 10.543], [3.204, 6.653, 14.34], [2.697, 2.609, 18.228], [6.648, 10.007, 13.863]]}, "structure_after_r2SCAN": {"cell_angstrom": [10.5, 10.5, 31.0], "elements": "Si O O O O Si O Si O O O O O O O O Si O O O O Si Si O Si Si Si Si O O O O O O O O O Si O O O Si Si O O O Si O Si Si Si Si O O Si O O O O O O O Si Si O O Si Si O Si O O Hf O O O Hf O O Hf O Hf Hf Hf O O O Hf Hf Hf O O O O O O O O O O O Hf O Hf Hf O O O Hf Hf O Hf O Hf O O O O O Hf Hf O O O O O Hf O O O O Hf Hf O Hf O O O O O O O Hf Hf Pm Pm O O Pm O O O O Pm O O O O O Pm Pm Pm O Pm O O Pm O O O Pm Pm O Pm", "tags": "111110011001101000000000011101110111111111001001100110110110101100000001212111111121211212121212122122221121111111212222212221112212211122221222111111111111111111111111111111", "positions_angstrom": [[2.603, 9.665, 11.004], [9.665, 1.893, 12.023], [3.696, 0.602, 17.422], [2.785, 8.031, 10.705], [3.997, 10.436, 10.454], [8.188, 0.898, 6.852], [1.486, 5.811, 5.204], [1.324, 4.505, 12.563], [8.128, 7.387, 11.384], [5.612, 6.841, 7.2], [10.018, 4.666, 8.463], [1.923, 1.546, 11.617], [8.126, 4.874, 15.798], [2.063, 1.444, 7.824], [8.922, 9.46, 10.257], [3.98, 1.221, 5.875], [5.26, 0.381, 6.446], [0.76, 6.857, 7.519], [5.217, 0.581, 8.046], [10.128, 4.132, 5.956], [8.543, 2.496, 7.179], [6.962, 6.324, 7.999], [1.515, 7.2, 6.113], [6.756, 0.891, 6.04], [4.861, 9.972, 9.154], [1.623, 6.949, 10.909], [0.534, 2.204, 11.174], [8.433, 9.576, 16.594], [9.312, 0.175, 5.878], [0.722, 3.842, 11.2], [2.435, 3.621, 13.312], [1.938, 6.02, 12.228], [3.102, 7.544, 6.326], [7.577, 3.972, 11.178], [6.586, 1.089, 11.763], [2.406, 9.608, 12.6], [6.287, 9.447, 9.745], [5.659, 2.281, 14.751], [1.522, 10.14, 9.888], [10.562, 1.739, 9.576], [6.494, 5.425, 9.228], [6.944, 6.885, 12.415], [1.259, 4.335, 5.917], [4.125, 8.691, 8.461], [1.614, 5.878, 9.712], [7.865, 5.227, 7.133], [2.407, 1.551, 6.193], [9.441, 9.331, 12.848], [9.313, 4.14, 16.598], [0.943, 5.465, 8.34], [9.067, 4.085, 7.212], [7.762, 9.138, 9.172], [5.825, 6.025, 11.609], [0.387, 9.993, 7.743], [9.336, 8.458, 11.513], [8.863, 8.013, 16.912], [1.448, 0.438, 5.497], [4.938, 0.968, 14.061], [5.029, 3.633, 10.604], [7.754, 7.709, 8.432], [7.653, 5.922, 13.484], [8.077, 10.421, 8.198], [6.196, 4.717, 10.687], [3.413, 2.058, 16.809], [0.643, 8.482, 5.56], [5.111, 9.277, 6.121], [0.287, 9.986, 6.12], [4.492, 8.036, 7.004], [2.027, 2.975, 5.46], [0.948, 0.635, 8.744], [1.867, 4.512, 7.42], [5.607, 3.49, 13.67], [8.923, 10.507, 23.742], [6.485, 3.473, 21.473], [5.042, 10.5, 25.228], [9.163, 3.452, 21.559], [10.594, 1.711, 21.162], [6.99, 9.401, 15.826], [1.071, 7.925, 19.785], [2.801, 6.956, 19.796], [6.551, 4.863, 19.391], [5.21, 8.855, 21.105], [1.089, 1.746, 24.838], [2.592, 10.705, 19.567], [7.808, 1.758, 23.458], [3.775, 7.077, 21.567], [3.748, 8.921, 19.537], [6.34, 1.753, 24.852], [7.891, 3.45, 19.836], [3.68, 6.992, 23.747], [1.171, 10.449, 21.013], [2.234, 10.494, 25.266], [6.283, 7.034, 21.061], [5.043, 6.995, 25.229], [1.201, 3.406, 21.403], [2.235, 6.991, 25.266], [3.897, 10.491, 21.573], [7.488, 7.007, 25.28], [2.238, 3.492, 25.265], [1.221, 10.099, 18.066], [5.093, 5.251, 23.264], [1.091, 8.744, 24.843], [5.089, 1.748, 23.266], [1.09, 5.244, 24.842], [2.632, 3.546, 19.932], [3.829, 1.816, 19.802], [5.046, 3.503, 25.221], [1.512, 5.365, 19.925], [7.811, 10.535, 19.902], [10.335, 8.801, 21.12], [4.807, 7.348, 15.5], [5.319, 1.744, 21.172], [4.801, 2.669, 16.1], [10.394, 5.127, 21.134], [10.336, 1.758, 23.255], [3.921, 3.603, 21.568], [10.34, 8.752, 23.259], [5.093, 8.743, 23.27], [10.293, 10.507, 25.213], [6.339, 5.254, 24.854], [8.926, 7.007, 23.747], [9.153, 5.168, 19.629], [7.811, 8.755, 23.462], [7.489, 3.505, 25.274], [7.485, 10.505, 25.271], [9.021, 8.862, 19.669], [5.39, 5.164, 21.08], [6.332, 9.121, 19.268], [2.562, 1.744, 23.45], [10.294, 7.002, 25.22], [6.66, 1.754, 19.593], [8.924, 3.508, 23.743], [3.679, 10.494, 23.749], [9.154, 10.522, 21.634], [1.388, 3.98, 15.324], [3.989, 5.23, 19.496], [10.337, 5.255, 23.258], [2.566, 8.742, 23.457], [7.81, 5.26, 23.463], [2.562, 5.243, 23.452], [9.238, 1.617, 19.689], [10.296, 3.503, 25.215], [6.342, 8.751, 24.856], [3.678, 3.495, 23.744], [0.79, 10.32, 14.126], [8.237, 3.749, 13.698], [1.602, 8.603, 15.224], [10.674, 4.646, 13.695], [7.691, 6.963, 19.255], [2.114, 2.03, 15.739], [3.007, 7.181, 17.771], [9.968, 2.924, 15.616], [2.682, 5.472, 15.402], [0.78, 8.044, 17.372], [10.698, 5.028, 16.7], [6.443, 10.468, 21.447], [8.297, 10.599, 17.816], [10.714, 7.692, 11.131], [7.248, 1.902, 14.838], [4.21, 2.228, 12.163], [4.892, 8.895, 17.444], [7.115, 7.009, 15.493], [6.135, 6.864, 17.563], [10.263, 1.389, 17.6], [1.324, 1.962, 19.338], [9.654, 10.251, 15.722], [4.337, 5.402, 17.148], [6.341, 8.148, 13.223], [9.51, 6.968, 21.622], [8.786, 3.309, 17.858], [7.98, 1.876, 10.45], [3.088, 7.38, 14.174], [2.988, 3.393, 17.697], [6.992, 10.345, 13.617]]}, "notes_on_the_results": {"known_limit": "Where our DFT code holds a lanthanide's 4f shell in the core, it uses pslibrary's PAW files with an added f projector. That projector was set by agreement with VASP, so a repeat in VASP isn't wholly independent. "}, "run_times": ["melt and quench of 2 cells with the learned potential PET-MAD, 64 runs (174 atoms): 4,081 to 6,000 s each on 4 vCPUs (AMD EPYC).", "r²SCAN relaxation in our DFT code, 128 runs (174 atoms): 169 to 997 s each on 16 vCPUs (AMD EPYC, Intel Xeon).", "HSE06 single point in our DFT code, 4 runs (174 atoms): 548 to 1,548 s each on 16 vCPUs (AMD EPYC, Intel Xeon)."]}